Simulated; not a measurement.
{"fragment": "MoO", "formula": "MoO", "covered_by": "O*, 20 in the cell, or 14.8 a nm²", "face": "Mo₃Si(110)", "about": "Part of a network of reactions for the thermal atomic layer deposition of Mo3Si on itself. The slab was cut from the crystal at rev-vdW-DF2's lattice (a = 4.891 Å), and is 6.7 Å thick, with its lowest 44% of atoms held and Si outermost. In rev-vdW-DF2 it had the lowest surface energy of 15 endings of 5 low-index faces that aren't polar, each in its smallest cell, at chemical potentials midway between those of the film's equilibria with its two neighbouring solids. In rev-vdW-DF2's tests of this slab with Cl, CO and an adatom, a finer k-mesh than the energies' moved an energy of adsorption by up to 0.008 eV (0.5%), a wider cell (where the site was the same) by 0.005 eV (0.3%), and more held layers by 0.05 eV (3.1%), where the percentages are of those energies' mean size.", "method": "Plane-wave PAW DFT in our DFT code. rev-vdW-DF2 made the structures and vibrations, from starts that learned potentials proposed, and r²SCAN+rVV10, optB88-vdW and RPBE are single points on those structures. optB88-vdW is close kin to rev-vdW-DF2, so their agreement shows little. RPBE has no dispersion, so it binds large fragments too weakly, to the slab and to each other. A star marks what is adsorbed. Energies are electronic, with no zero-point energy unless they say so. PET-MAD ran with D3 dispersion. The layer's copies are spectators, and whatever the equation names is added to them. Every structure has that same count, which stay whole on the slab but are arranged anew, and its energy is taken against the layer alone, as its own search arranged it, which needn't be the lowest way. What is added can squeeze the spectators into the rest of a small cell, which can cost more than on a wide face at this coverage. Only a metal atom that is added, bare or in a complex, may bond to spectators, and not if one of its ligands is their like. Any other bond to one counts as another species, and so as another step. Whether such a layer would form, or last at a process's temperature, isn't tested here.", "the_layer_alone_in_rev-vdW-DF2": {"copies_by_their_bonds": {"O to 2 Mo and 1 Si": 14, "O to 1 Mo and 1 Si": 4, "O to 2 Si": 2}, "it_rebuilds_the_face": "It moves atoms of the slab by up to about 1.1 Å."}, "known_errors": ["Against 9 binding energies of H, O and small molecules on Ru, Rh and Ir, derived from measurements, the mean absolute error was 0.33 eV (29% of the mean size) in rev-vdW-DF2, 0.49 (43%) in r²SCAN+rVV10, 0.33 (29%) in optB88-vdW and 0.29 (25%) in RPBE. In rev-vdW-DF2, all of them were too strong. RPBE's error is mostly that of NH₃ and two alkanes, which it binds too weakly or not at all. In rev-vdW-DF2, 7 differences between them of over 0.2 eV (0.61 on average) were 25% off, and 100% had the right sign. So rev-vdW-DF2 missed our pass mark (0.2 eV and 25%, with differences under 50% off and 85% right in sign). Trends between faces are barely tested. No measured case had a halogen, a precursor or a large ligand, or was on Mo or a compound.", "In all 26 whole reactions that were checked against tabulated enthalpies (of metal halides, carbonyls and RuO₄), all four methods put the way from the gaseous precursor to the film too far uphill, by a mean 1.6 to 1.9 eV a molecule (47% to 57% of the mean size). Their spread doesn't show this error, and how it's shared among the steps is unknown.", "That check is of clean faces. Among spectators only two values were checked, water's binding among O on Ru and CO's barrier to burning among O on Rh (with 0.44 of a layer, against the measured 0.5), and the mean absolute error was 0.18 eV (20% of the mean size) in rev-vdW-DF2, 0.33 (37%) in r²SCAN+rVV10, 0.18 (21%) in optB88-vdW and 0.27 (30%) in RPBE. These are too few for a pass.", "A lower arrangement may exist. A fragment that is no step's reactant has seldom had such a start.", "Of 161 random states and tops on covered faces, a search twice as long from another seed found one lower by over 0.1 eV for 29 (18%), by 1.12 eV at most, and only a higher one for 25. It found one for 1 of the 2 that had none.", "In 14 random cases with no spin in the narrower cells, VASP's r²SCAN+rVV10 gave the saddles' heights over their two ends within 0.008 eV of this program's on average (1.0% of their mean size), and 0.04 eV at worst."], "outcome": "The learned potential PET-MAD found no minimum in which it and the layer both stay whole, with no bond between them that would count here as another species. So DFT didn't run it, which doesn't show that it can't bind.", "its_starts": "it bonded to a spectator (80 starts); one of the slab's atoms left its site (25 starts); two spectators came within bonding distance (11 starts); a spectator rose out of contact with the slab (4 starts)", "run_times": ["a search for a fragment's layers with the learned potential PET-MAD (104 atoms): 3,660 s on 16 vCPUs (AMD EPYC).", "anneals by molecular dynamics, and relaxations with a learned potential, and not DFT (92 atoms): 104 s on one shared H100.", "relaxations with a learned potential, and not DFT (92 atoms): 2 s on one shared H100.", "rev-vdW-DF2 relaxation of a slab in our DFT code, 4 runs (92 atoms): 96 to 143 s each on 16 vCPUs (AMD EPYC, Intel Xeon).", "rev-vdW-DF2 single point on a slab in our DFT code, with a search for lower electronic states (92 atoms): 537 s on 16 vCPUs (AMD EPYC).", "a search for a fragment's poses with the learned potential PET-MAD (74 atoms): 119 s on 16 vCPUs (AMD EPYC).", "a search for a fragment's poses among spectators with the learned potential PET-MAD (94 atoms): 561 s on 16 vCPUs (Intel Xeon)."]}